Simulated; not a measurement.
{"formula": "PdPtIn", "space_group": "C2/m", "property": "optical response and colour of a metal", "method": {"name": "r²SCAN", "program": "dft", "known_error": "In our tests on 21 metals, its reflectance near 633 nm missed the measured one by 4 percentage points in the median, but by 19 to 28 in copper, TiN and AuAl₂, and in an earlier test by 38 in VN."}, "notes": ["The spectrum is that of independent particles, without local fields or spin–orbit coupling. The free electrons' damping isn't calculated, but taken as 0.1 eV. The transitions between bands are smeared by 0.1 eV, and their lifetimes, which would smooth peaks and dips, are left out.", "A reflectance is a flat surface's at normal incidence, and the colour is that of its mirror reflection in daylight. They and ε are means over polarisations. The film is free-standing and has that mean ε, and the sunlight is AM1.5G. The sphere is far smaller than the wavelength, and a value for a range is a mean over photon energy.", "The lowest plasmon is taken as the first energy at which ε₁ rises through zero with an ε₂ under 2, or under 5 if that zero is sharp."], "values": {"unscreened_plasma_energy_of_free_electrons_eV": 5.48, "least_unscreened_plasma_energy_over_polarisations_eV": 3.97, "polarisation_of_plasmon_and_onset": "in the direction in which the crystal conducts best", "lowest_plasmon_eV": null, "interband_onset_eV": null, "reflectance_percent": {"450 nm": 53, "550 nm": 57, "633 nm": 59, "650 nm": 59}, "permittivity_at_633_nm": {"ε1": -4.2, "ε2": 21}, "interband_ε2": {"0.5 eV": 34, "0.75 eV": 29, "1 eV": 25, "1.25 eV": 24, "1.5 eV": 23, "2 eV": 20, "3 eV": 11, "5 eV": 7.1}, "plasmonic_quality_−ε1/ε2_at_633_nm": 0.2, "colour_CIELAB": {"L*": 80, "a*": 0, "b*": 4, "C*": 4}, "sunlight_absorbed_by_an_opaque_piece_percent": 39, "daylight_through_a_10_nm_film_percent": 24, "width_of_hyperbolic_range_eV": 0.0, "absorption_of_a_small_sphere_in_water_um2_per_um3": {"400 to 700 nm": 18, "700 to 1350 nm": 5.1}, "mean_interband_ε2_from_800_to_2500_nm": 27}, "structure": {"cell": {"a": 8.756, "b": 4.131, "c": 5.67, "beta": 103.78}, "sites": [["Pd", "4i", 0.3281, 0, 0.1845], ["Pt", "2a", 0, 0, 0], ["Pt", "2c", 0, 0, 0.5], ["In", "4i", 0.346, 0, 0.6973]], "relaxed_in": "r²SCAN", "starting_structure": "a calculated one from the Alexandria database"}, "ground_state": {"method": "r²SCAN", "program": "dft", "energy_above_hull_meV_per_atom": 23, "magnetic_order": "none"}, "notes_on_the_results": {"notes": ["The free electrons' plasma energy is 5.48 eV (6.9 at 11° from a, 5.1 along b and 4.0 at 25° from c). The plasmon is given for light polarised in the direction in which the crystal conducts best. That polarisation's ε₁ first rises through zero at 4.52 eV, but with an ε₂ of 6.9 that is too damped to count as a plasmon. That polarisation has no plasmon up to 24 eV.", "For light polarised in the direction in which the crystal conducts best, the ε₂ of the transitions between bands is already over 1 at 0.3 eV, the lowest energy that is looked at, so no onset is given.", "The absorption of a small sphere of it in water has no strong, clear peak between 0.5 and 5 eV, but rises to 57 μm² per μm³ by 5 eV. The sphere's plasmon needs ε₁ near −3.5 and a small ε₂.", "From 3.87 eV to 7.07 eV, ε₁ is negative for one polarisation and positive for another, and that is the widest of several such stretches. But to count as hyperbolic it has to be larger in size than ε₂ in both, and no such range is 0.05 eV wide. Within that stretch it comes nearest at 5.53 eV, where ε is −0.68 + 6.4i at 30° from c and 0.78 + 7.2i along b."]}, "run_times": {"this_property": ["r²SCAN single point with independent-particle optics (6 atoms, 576 k-points, 102 bands, k·p interpolation between the k-points): 2.4 min on 4 vCPUs (AMD EPYC)."]}}